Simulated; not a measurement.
{"formula": "MgAl2H8", "space_group": "P-3m1", "property": "Seebeck coefficient against doping and temperature", "of": {"carriers": "electrons"}, "method": {"name": "Boltzmann equation at a constant relaxation time, on HSE06's bands with spin–orbit coupling, as our own script fitted them to its levels and r²SCAN's", "program": "The DFT code and BoltzTraP2 26.3.1", "known_error": "In our only tests with gaps over 1 eV in r²SCAN, on three oxides and TiCoSb, whose gaps reach 2.2 eV, it fell short of all 14 measured coefficients, typically by a third."}, "notes": ["BoltzTraP2 interpolated the bands from 178 k-points that symmetry leaves distinct, and misses further points near the edges by about 3 meV.", "Each mass is that of one parabolic band with as many electrons and the same conductivity or Seebeck coefficient.", "The values without an axis are for grains of all orientations side by side.", "While one sign of carrier conducts, the coefficient depends on how the relaxation time changes with energy, and not on its length. The second set of values has scattering in proportion to the density of states, which in doped crystals missed measurements by more, nearly always falling short, and sometimes had the wrong sign.", "The highest power factor is sought among the dopings of 10¹⁷ to 10²¹ per cm³ that give the coefficient the carriers' own sign, and leave the Fermi level within 0.5 eV of the gap.", "Doping only moves the Fermi level in the static crystal's bands, which is crude at 10²¹ per cm³. Phonon drag and polarons are left out, and whether the crystal can be so doped or so heated isn't calculated.", "The remaining notes are on the crystal's structure and ground state.", "The gap in r²SCAN+rVV10 is typically 20 to 30% too narrow, by our tests."], "structure": {"cell": {"a": 5.203, "c": 5.719}, "sites": [["Mg", "1a", 0, 0, 0], ["Al", "2d", "1/3", "2/3", 0.3024], ["H", "2d", "1/3", "2/3", 0.582], ["H", "6i", 0.1675, 0.8325, 0.1959]], "relaxed_in": "r²SCAN+rVV10", "starting_structure": "a calculated one from the Materials Project"}, "values": {"net_doping_per_cm3": [1e+18, 1e+19, 1e+20, 1e+21], "seebeck_coefficient_microvolt_per_K": {"300 K": [-542, -345, -157, -37], "600 K": [-623, -425, -231, -76], "900 K": [-673, -474, -279, -109]}, "seebeck_coefficient_with_scattering_by_density_of_states_microvolt_per_K": {"300 K": [-511, -315, -131, -17], "600 K": [-590, -392, -199, -43], "900 K": [-633, -435, -240, -66]}, "seebeck_coefficient_by_axis_microvolt_per_K": {"a": {"300 K": [-542, -344, -156, -35], "600 K": [-622, -424, -230, -71], "900 K": [-669, -471, -275, -101]}, "c": {"300 K": [-548, -351, -164, -63], "600 K": [-640, -442, -249, -122], "900 K": [-715, -517, -324, -168]}}, "conductivity_over_relaxation_time_1e18_per_ohm_m_s": {"300 K": [0.033, 0.33, 3.3, 35], "600 K": [0.034, 0.34, 3.4, 35], "900 K": [0.034, 0.34, 3.4, 34]}, "conductivity_over_relaxation_time_by_axis_1e18_per_ohm_m_s": {"a": {"300 K": [0.046, 0.46, 4.7, 48], "600 K": [0.047, 0.47, 4.8, 47], "900 K": [0.047, 0.47, 4.7, 46]}, "c": {"300 K": [0.0065, 0.065, 0.68, 9.0], "600 K": [0.0072, 0.072, 0.74, 10], "900 K": [0.0083, 0.084, 0.86, 12]}}, "fermi_level_above_the_conduction_band_bottom_eV": {"300 K": [-0.1, -0.04, 0.04, 0.27], "600 K": [-0.25, -0.13, 0.0, 0.26], "900 K": [-0.42, -0.24, -0.05, 0.25]}, "conductivity_mass_in_electron_masses": {"300 K": [0.86, 0.86, 0.84, 0.81], "600 K": [0.83, 0.83, 0.82, 0.81], "900 K": [0.82, 0.82, 0.82, 0.82]}, "seebeck_mass_in_electron_masses": {"300 K": [1.5, 1.5, 1.4, 1.2], "600 K": [1.4, 1.4, 1.3, 1.3], "900 K": [1.3, 1.3, 1.3, 1.3]}, "highest_power_factor_over_relaxation_time_1e10_W_per_m_K2_s": {"300 K": 8.3, "600 K": 22, "900 K": 41}, "doping_at_that_power_factor_per_cm3": {"300 K": 1e+20, "600 K": 3e+20, "900 K": 9e+20}, "seebeck_coefficient_at_that_power_factor_microvolt_per_K": {"300 K": -135, "600 K": -139, "900 K": -116}, "gap_of_these_bands_eV": 5.75}, "ground_state": {"method": "r²SCAN+rVV10", "program": "dft", "energy_above_hull_meV_per_atom": 56, "magnetic_order": "none"}, "notes_on_the_results": {"notes": ["The bands are r²SCAN's, corrected by a fit to HSE06's own levels at 60 k-points. Near the edges the fit misses a point that is left out of it by about 2 meV, on average.", "The bands have a gap of 5.75 eV, against a gap of 5.20 eV in r²SCAN with spin–orbit coupling.", "Within 0.3 eV of their bottom, the conduction bands have minima at A (one valley) and at K (2 valleys, 0.28 eV higher). Valleys with a barrier of under 15 meV between them count as one."]}, "run_times": {"this_property": ["r²SCAN single point, 2 runs (11 atoms): 5 s (100 k-points) and 7 s (336 k-points) on 4 vCPUs (AMD EPYC).", "r²SCAN single point with band energies, 4 runs (11 atoms, 100 k-points): from 6 s (bands at 35 k-points) to 7 s (bands at 21 k-points) on 4 vCPUs (AMD EPYC), summing to 27 s.", "r²SCAN+SOC single point with band energies, 5 runs (11 atoms, 100 k-points): from 3 s (bands at 12 k-points) to 8 s (bands at 42 k-points) on 16 vCPUs, summing to 26 s.", "Gaussian-process model of a hybrid's correction to the bands, 3 runs: 1 to 2 s each on 4 vCPUs (Intel Xeon), summing to 4 s.", "HSE06+SOC single point with band energies, 2 runs (11 atoms, 48 k-points, light settings): 27 s (bands at 28 k-points) and 39 s (bands at 20 k-points) on 16 vCPUs (AMD EPYC).", "BoltzTraP2, band interpolation and Boltzmann transport (11 atoms, 8 bands, 178 irreducible k-points): 7 s on 4 vCPUs (Intel Xeon).", "BoltzTraP2, band interpolation and search for valleys (11 atoms, 8 bands, 178 irreducible k-points): 3 s on 4 vCPUs (Intel Xeon).", "Together these used 28 vCPU-minutes."]}}